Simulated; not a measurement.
{"formula": "K2TlInBr6", "space_group": "R3", "property": "electric field gradients and quadrupole couplings", "method": {"name": "r²SCAN+rVV10", "program": "dft", "known_error": "In our tests on 74 crystals, 83 quadrupole couplings of various elements lay typically 10% from the measured ones, and within 25% four times in five, though small ones can be far off."}, "notes": ["The gradients are for atoms at rest. Vzz is the tensor's principal value of largest size. A coupling is the size of eQVzz/h, for the isotope's tabulated quadrupole moment Q (Stone, IAEA, INDC(NDS)-0833, 2021). A site's number counts its element's sites in the structure's order.", "Spin–orbit coupling is left out, which can move the gradients at and beside Tl and In. In our tests it moved some heavy elements' by next to nothing, and Bi's in Bi₂Se₃ by over half.", "We haven't compared a gradient at Tl with measurement, so the known error doesn't cover it.", "The remaining notes are on the crystal's structure and ground state.", "Without spin–orbit coupling, the gap in r²SCAN+rVV10 of a halide of Tl or Pb is typically about 10% too narrow."], "structure": {"cell": {"a": 7.972, "c": 19.447}, "sites": [["K", "3a", 0, 0, 0], ["K", "3a", 0, 0, 0.486], ["Tl", "3a", 0, 0, 0.2109], ["In", "3a", 0, 0, 0.703], ["Br", "9b", 0.032, 0.4133, 0.4458], ["Br", "9b", 0.0778, 0.6968, 0.2863]], "relaxed_in": "r²SCAN+rVV10", "starting_structure": "a calculated one from the Alexandria database"}, "values": {"sites": {"K1": {"Vzz_1e21_V_per_m2": 1.29, "asymmetry": 0.0, "isotope": "39K", "quadrupole_coupling_size_MHz": 1.88, "highest_NQR_line_MHz": 0.938}, "K2": {"Vzz_1e21_V_per_m2": 0.65, "asymmetry": 0.0, "isotope": "39K", "quadrupole_coupling_size_MHz": 0.945, "highest_NQR_line_MHz": 0.472}, "Tl": {"Vzz_1e21_V_per_m2": 3.21, "asymmetry": 0.0}, "In": {"Vzz_1e21_V_per_m2": 0.21, "asymmetry": 0.0, "isotope": "115In", "quadrupole_coupling_size_MHz": 3.92, "highest_NQR_line_MHz": 0.653}, "Br1": {"Vzz_1e21_V_per_m2": 26.9, "asymmetry": 0.1, "Vzz_axis": "towards a neighbouring In", "isotope": "79Br", "quadrupole_coupling_size_MHz": 201, "highest_NQR_line_MHz": 101}, "Br2": {"Vzz_1e21_V_per_m2": 24.6, "asymmetry": 0.06, "Vzz_axis": "towards a neighbouring In", "isotope": "79Br", "quadrupole_coupling_size_MHz": 184, "highest_NQR_line_MHz": 91.8}}}, "ground_state": {"method": "r²SCAN+rVV10", "program": "dft", "energy_above_hull_meV_per_atom": 33, "magnetic_order": "none"}, "notes_on_the_results": {"notes": ["By Löwdin's projections, Br1's p orbital along the axis of Vzz holds 1.64 electrons, and the two across it 1.92 each on average; Br2's p orbital along the axis of Vzz holds 1.65 electrons, and the two across it 1.92 each on average. These counts move charge from anions to cations, so they compare only between sites with like neighbours, and to about 0.03 electron. In our tests such counts followed large changes of a gradient, but not always those of about 10%."]}, "run_times": {"this_property": ["r²SCAN+rVV10 single point with electric field gradients (10 atoms, 5×5×5 k-mesh): 47 s on 4 vCPUs (Intel Xeon).", "r²SCAN+rVV10 single point (10 atoms, 5×5×5 k-mesh): 51 s on 4 vCPUs (Intel Xeon).", "Together these used 6.5 vCPU-minutes."]}}